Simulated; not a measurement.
{"formula": "C14H19N3O3", "space_group": "P2_1", "property": "Bader charges", "method": {"name": "r²SCAN+rVV10, with Bader's analysis of the density", "program": "our DFT code", "known_error": "In our tests on over 100 crystals, our DFT code's and VASP's mean charges of an element differed by 0.01 e in the median, and by about 0.3 e at most, in perchlorates, where our DFT code's match a calculation with all the electrons."}, "notes": ["Sites are numbered by element in the order of the structure's list, and are given only where an element's atoms differ by 0.05 e or more.", "A Bader charge is not an oxidation state: in a salt it's usually smaller, and in an alloy it also counts how the atoms share the space.", "Our own script averages the atoms' charges, and gives any maximum of the density on a bond between two like atoms of a non-metal or metalloid to those atoms.", "The remaining notes are on the crystal's structure and ground state.", "In a crystal of molecules, the gap in r²SCAN+rVV10 was typically 35 to 45% narrower than by G₀W₀ in our tests."], "values": {"mean_charges_e": {"C": 0.37, "H": 0.14, "O": -1.28, "N": -1.33}, "charges_of_unlike_sites_e": {"C1": -0.04, "C2": -0.06, "C3": -0.03, "C4": 1.57, "C5": 1.52, "C6": -0.03, "C7": -0.04, "C8": -0.01, "C9": 0.38, "C10": 0.38, "C11": -0.04, "C12": -0.05, "C13": 0.01, "C14": 1.54, "H1": 0.02, "H2": 0.11, "H3": 0.5, "H4": 0.05, "H5": 0.02, "H6": 0.05, "H7": 0.5, "H8": 0.03, "H9": 0.05, "H10": 0.03, "H11": 0.06, "H12": 0.01, "H13": 0.02, "H14": 0.05, "H15": 0.5, "H16": 0.03, "H17": 0.07, "H18": 0.51, "H19": 0.1}, "mean_basin_volumes_Å3": {"C": 9.1, "H": 6.1, "O": 18.0, "N": 14.9}}, "structure": {"cell": {"a": 4.761, "b": 17.582, "c": 8.43, "beta": 91.9}, "sites": [["C", "2a", 0.0122, -0.0134, 0.4381], ["C", "2a", 0.0249, 0.0974, 0.2708], ["C", "2a", 0.1298, 0.0564, 0.4008], ["C", "2a", 0.1569, 0.3264, -0.0024], ["C", "2a", 0.1718, 0.6802, 0.3307], ["C", "2a", 0.2, 0.5701, 0.8233], ["C", "2a", 0.2107, 0.4585, 0.6554], ["C", "2a", 0.228, 0.3276, 0.2903], ["C", "2a", 0.2321, 0.5835, 0.1265], ["C", "2a", 0.295, 0.3689, 0.1372], ["C", "2a", 0.3175, 0.5, 0.784], ["C", "2a", 0.3129, 0.7321, 0.4499], ["C", "2a", 0.3116, 0.6155, 0.9628], ["C", "2a", 0.3662, 0.5057, 0.1502], ["H", "2a", 0.0012, 0.3266, 0.3056], ["H", "2a", 0.0046, 0.5799, 0.1349], ["H", "2a", 0.0197, 0.9558, 0.8703], ["H", "2a", 0.0942, 0.955, 0.54], ["H", "2a", 0.1178, 0.1518, 0.2415], ["H", "2a", 0.2373, 0.7176, 0.567], ["H", "2a", 0.2466, 0.2576, 0.8136], ["H", "2a", 0.2317, 0.6738, 0.9563], ["H", "2a", 0.2474, 0.7904, 0.4233], ["H", "2a", 0.305, 0.404, 0.6286], ["H", "2a", 0.3044, 0.0785, 0.4725], ["H", "2a", 0.3045, 0.2691, 0.2872], ["H", "2a", 0.3291, 0.3566, 0.3912], ["H", "2a", 0.4977, 0.4783, 0.8522], ["H", "2a", 0.4494, 0.1366, 0.7302], ["H", "2a", 0.4585, 0.1183, 0.0377], ["H", "2a", 0.459, 0.2278, 0.5496], ["H", "2a", 0.4579, 0.7972, 0.0835], ["H", "2a", 0.5215, 0.3716, 0.1231], ["O", "2a", 0.0878, 0.1815, 0.691], ["O", "2a", 0.1026, 0.8236, 1.0165], ["O", "2a", 0.3762, 0.0004, 0.8282], ["N", "2a", 0.1917, 0.4464, 0.138], ["N", "2a", 0.3303, 0.2916, 0.9008], ["N", "2a", 0.3384, 0.6336, 0.251]], "relaxed_in": "r²SCAN+rVV10", "starting_structure": "a measured one from the Crystallography Open Database"}, "ground_state": {"method": "r²SCAN+rVV10", "program": "our DFT code", "energy_above_hull_meV_per_atom": 123, "magnetic_order": "none"}, "notes_on_the_results": {"notes": ["The basins leave out 3% of the cell, where the density is under 0.001 electrons per bohr³.", "The remaining notes are on the crystal's structure and ground state.", "Its volume ends 7% smaller than in the measured structure from which it began. The calculation leaves out thermal and zero-point expansion."]}, "run_times": {"this_property": ["Our DFT code, r²SCAN+rVV10 single point with Bader charges (78 atoms, 64 k-points): 1.9 min on 16 vCPUs (Intel Xeon)."]}}